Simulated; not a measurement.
{"formula": "LiPa5S8", "space_group": "C2", "property": "plasma frequency and Fermi velocity", "method": {"name": "r²SCAN", "program": "The DFT code and BoltzTraP2 26.3.1", "known_error": "In our tests on 28 metals, its plasma frequencies missed the measured ones by 13% in the median and were mostly too high, most of all in the magnets Fe and FeSn, at 1.7 and 2.6 times the measured."}, "notes": ["BoltzTraP2 interpolated the bands from 270 irreducible k-points. The sums over the Fermi surface are at 300 K, without spin–orbit coupling. The plasma frequency is Drude's, unscreened. All electrons are taken to have one mean free path λ, which isn't calculated. Correlations that make electrons heavier are left out.", "In reality an actinide's 5f bands are much changed by spin–orbit coupling and by correlation, which are left out, so these figures are only a rough guide wherever those bands reach the Fermi level.", "These are the figures of the magnetic order that is given, and can change much with that order.", "The remaining notes are on the crystal's structure and ground state.", "Few compounds of Pa have been made, so a missing competing phase is likelier than usual.", "A partly filled 5f shell has several states in r²SCAN, and a calculation can end in one that is up to 0.1 eV per atom above the lowest, with another gap and another ranking of the magnetic orders. An order of the 5f electrons can distort a crystal far more here than it really does: in our tests it strained a cubic one by 3.5%.", "r²SCAN puts the filled 5f levels of protactinium too high and the empty ones too low, which can close a gap.", "r²SCAN can give a metal moments that are too large, or that the real one lacks, and can choose the wrong order."], "caution": "The crystal's structure or ground state is in some doubt; see the notes after the results.", "values": {"plasma_frequency_eV": 0.53, "rms_fermi_velocity_1e5_m_per_s": 0.67, "resistivity_times_mean_free_path_1e-16_ohm_m2": 129, "lowest_plasma_frequency_eV": 0.44, "highest_plasma_frequency_eV": 0.64, "resistivity_times_mean_free_path_along_best_axis_1e-16_ohm_m2": 95.4, "resistivity_times_mean_free_path_along_worst_axis_1e-16_ohm_m2": 166}, "structure": {"cell": {"a": 11.497, "b": 8.509, "c": 8.163, "beta": 134.59}, "sites": [["Li", "2a", 0, 0, 0], ["Pa", "2b", 0, 0.2373, 0.5], ["Pa", "4c", 0.1186, 0.6196, 0.8678], ["Pa", "4c", 0.25, 0.3504, 0.3739], ["S", "4c", 0.0689, 0.9452, 0.7534], ["S", "4c", 0.0829, 0.2982, 0.9019], ["S", "4c", 0.1815, 0.6722, 0.2619], ["S", "4c", 0.1856, 0.5257, 0.6144]], "relaxed_in": "r²SCAN", "starting_structure": "a calculated one from the Alexandria database"}, "ground_state": {"method": "r²SCAN", "program": "dft", "energy_above_hull_meV_per_atom": 71, "magnetic_order": "antiferromagnetic"}, "notes_on_the_results": {"notes": ["The plasma frequency is 0.64 eV along b, 0.48 at 19° from c and 0.44 at 19° from the normal to the bc plane, with a root mean square of 0.53. On their own k-mesh, these sums have 0.49 states per eV and atom at the Fermi level.", "The resistivity times λ is 95.4 × 10⁻¹⁶ Ω m² along b, 147 at 2° from [10−1] and 166 at 21° from the normal to the ab plane, with a harmonic mean of 129.", "The remaining notes are on the crystal's structure and ground state.", "The crystal's relaxation began in space group I-4 with 14 atoms in the primitive cell, and didn't keep that symmetry.", "The ground state's moments on protactinium are the spins alone, without the orbital moments that spin–orbit coupling brings. The real moments on protactinium, and their order, may be quite different, or they may vanish.", "Spin–orbit coupling takes the ground state's density of states at the Fermi level from 0.61 to 0.97 per eV per atom. So large a change may come from a sharp peak, and is then unreliable."]}, "run_times": {"this_property": ["r²SCAN single point with band energies, 5 runs (28 atoms, 144 k-points, spin-polarised): from 4.0 min (bands at 42 k-points) to 16 min (bands at 270 k-points) on 16 vCPUs (Intel Xeon), summing to 52 min.", "BoltzTraP2, band interpolation and Boltzmann transport, 3 runs (28 atoms, 34 bands): from 4 s (105 irreducible k-points) to 7 s (270 irreducible k-points) on 4 vCPUs (AMD EPYC), summing to 16 s.", "Together these used 14 vCPU-hours."]}}